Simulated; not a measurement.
{"formula": "Ag4Au3Ga", "space_group": "Immm", "property": "optical response and colour of a metal", "method": {"name": "r²SCAN", "program": "dft", "known_error": "In our tests on 21 metals, its reflectance near 633 nm missed the measured one by 4 percentage points in the median, but by 19 to 28 in copper, TiN and AuAl₂, and in an earlier test by 38 in VN."}, "notes": ["The spectrum is that of independent particles, without local fields or spin–orbit coupling. The free electrons' damping isn't calculated, but taken as 0.1 eV. The transitions between bands are smeared by 0.1 eV, and their lifetimes, which would smooth peaks and dips, are left out.", "A reflectance is a flat surface's at normal incidence, and the colour is that of its mirror reflection in daylight. They and ε are means over polarisations. The film is free-standing and has that mean ε, and the sunlight is AM1.5G. The sphere is far smaller than the wavelength, and a value for a range is a mean over photon energy. The dip is the lowest clear local minimum from 390 to 750 nm, and its place is only rough.", "r²SCAN puts the filled d bands of Ag and Au too high, so any transitions from them begin too low, in a true metal by some tenths of an eV.", "The lowest plasmon is taken as the first energy at which ε₁ rises through zero with an ε₂ under 2, or under 5 if that zero is sharp."], "structure": {"cell": {"a": 4.643, "b": 4.713, "c": 12.651}, "sites": [["Ag", "4i", 0, 0, 0.2493], ["Ag", "4j", 0.5, 0, 0.1228], ["Au", "2a", 0, 0, 0], ["Au", "4j", 0.5, 0, 0.3777], ["Ga", "2c", 0.5, 0.5, 0]], "relaxed_in": "r²SCAN", "starting_structure": "a calculated one from the Alexandria database"}, "values": {"unscreened_plasma_energy_of_free_electrons_eV": 7.8, "least_unscreened_plasma_energy_over_polarisations_eV": 7.27, "polarisation_of_plasmon_and_onset": "along a", "lowest_plasmon_eV": null, "interband_onset_eV": null, "reflectance_percent": {"450 nm": 65, "550 nm": 86, "633 nm": 88, "650 nm": 89}, "permittivity_at_633_nm": {"ε1": -19, "ε2": 5.8}, "dip_in_reflectance": {"wavelength_nm": 400, "reflectance_percent": 36}, "interband_ε2": {"0.5 eV": 82, "0.75 eV": 41, "1 eV": 20, "1.25 eV": 18, "1.5 eV": 13, "2 eV": 4.7, "3 eV": 4.0, "5 eV": 4.2}, "plasmonic_quality_−ε1/ε2_at_633_nm": 3.3, "colour_CIELAB": {"L*": 94, "a*": -5, "b*": 16, "C*": 17}, "sunlight_absorbed_by_an_opaque_piece_percent": 17, "daylight_through_a_10_nm_film_percent": 46, "width_of_hyperbolic_range_eV": 0.0, "absorption_of_a_small_sphere_in_water_um2_per_um3": {"400 to 700 nm": 35, "700 to 1350 nm": 1.6}, "mean_interband_ε2_from_800_to_2500_nm": 31}, "ground_state": {"method": "r²SCAN", "program": "dft", "energy_above_hull_meV_per_atom": 79, "magnetic_order": "none"}, "notes_on_the_results": {"notes": ["The free electrons' plasma energy is 7.80 eV (8.3 along a, 7.8 along b and 7.3 along c). The plasmon is given for light polarised along a, where the crystal conducts best. That polarisation's ε₁ first rises through zero at 5.90 eV, but with an ε₂ of 3.6 that is too damped to count as a plasmon. With such a loss a zero counts only if its width is under a fifth of its energy, and this one's width is 5.89 eV. That polarisation has no plasmon up to 23 eV.", "Up to 8 eV, the mean ε₂ of the transitions between bands has a local peak of 7.0 at 3.5 eV. For light polarised along a, the ε₂ of the transitions between bands is already over 1 at 0.3 eV, the lowest energy that is looked at, so no onset is given.", "At 633 nm, depending on the polarisation, it reflects 92% along a, 86% along b and 86% along c, a contrast of 6 points.", "Between 0.5 and 5 eV, a small sphere of it in water absorbs with its most prominent peak at 2.80 eV, where its cross-section for each volume is 95 μm² per μm³ and ε is −4.1 + 2.5i for the polarisation that absorbs most. The sphere's plasmon needs ε₁ near −3.5 and a small ε₂.", "From 6.87 eV to 7.72 eV, ε₁ is negative for one polarisation and positive for another, and that is the widest of several such stretches. But to count as hyperbolic it has to be larger in size than ε₂ in both, and no such range is 0.05 eV wide. Within that stretch it comes nearest at 7.20 eV, where ε is 0.10 + 3.3i along a, −0.21 + 3.5i along b and 0.29 + 3.5i along c.", "The remaining notes are on the crystal's structure and ground state.", "The crystal's relaxation began in space group C2/m with 8 atoms in the primitive cell, and ended within 0.03 Å of the higher symmetry of space group Immm."]}, "run_times": {"this_property": ["r²SCAN single point with independent-particle optics (8 atoms, 480 k-points, 240-point k-mesh for the optics, 118 bands, k·p interpolation between the k-points): 1.8 min on 4 vCPUs (AMD EPYC)."]}}